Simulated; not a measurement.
{"formula": "C10H16ClN", "space_group": "P2_1", "property": "spin–orbit splittings at the band edges", "method": {"name": "r²SCAN with spin–orbit coupling", "program": "dft", "known_error": "In our tests on 11 semiconductors with no atom heavier than tellurium, r²SCAN's split-off energies were typically 5% under the measured ones (in Carrier and Wei, arXiv:cond-mat/0403409), while its gaps are usually too narrow, and its spin splittings have had only one test against measurement (Sakano et al., arXiv:1205.3005)."}, "notes": ["The bands, and so the gap, were made self-consistent with spin–orbit coupling, with no atom moved.", "Coordinates of k are in the reciprocal axes of the conventional cell.", "The remaining notes are on the crystal's structure and ground state.", "In a crystal of molecules, the gap in r²SCAN+rVV10 was typically 35 to 45% narrower than by G₀W₀ in our tests."], "structure": {"cell": {"a": 6.986, "b": 7.232, "c": 10.694, "beta": 97.31}, "sites": [["C", "2a", 0.1029, 0, 0.0222], ["C", "2a", 0.1289, 0.9216, 0.253], ["C", "2a", 0.1577, 0.9758, 0.9028], ["C", "2a", 0.1903, 0.8974, 0.1244], ["C", "2a", 0.2494, 0.2524, 0.2924], ["C", "2a", 0.2601, 0.0536, 0.3374], ["C", "2a", 0.3003, 0.8483, 0.8834], ["C", "2a", 0.3098, 0.1487, 0.5675], ["C", "2a", 0.335, 0.7713, 0.1045], ["C", "2a", 0.3895, 0.7464, 0.985], ["H", "2a", -0.0191, 0.9743, 0.2448], ["H", "2a", -0.0102, 0.0979, 0.0362], ["H", "2a", 0.052, 0.0775, 0.4594], ["H", "2a", 0.0861, 0.056, 0.8247], ["H", "2a", 0.1043, 0.3074, 0.2949], ["H", "2a", 0.1315, 0.7873, 0.3008], ["H", "2a", 0.2049, 0.9009, 0.4933], ["H", "2a", 0.2663, 0.1042, 0.657], ["H", "2a", 0.2817, 0.2595, 0.1954], ["H", "2a", 0.2797, 0.2955, 0.5539], ["H", "2a", 0.3386, 0.8246, 0.7896], ["H", "2a", 0.3527, 0.3394, 0.3505], ["H", "2a", 0.4095, 0.0048, 0.347], ["H", "2a", 0.4028, 0.6888, 0.1829], ["H", "2a", 0.4629, 0.1221, 0.5657], ["H", "2a", 0.4996, 0.6454, 0.9711], ["N", "2a", 0.1975, 0.0401, 0.4662], ["Cl", "2a", 0.2355, 0.6414, 0.5579]], "relaxed_in": "r²SCAN+rVV10", "starting_structure": "a measured one from the Crystallography Open Database"}, "values": {"r²SCAN_gap_without_the_coupling_eV": 4.7, "r²SCAN_gap_with_the_coupling_eV": 4.7, "valence_top_at": "zone-boundary point k = (0, 0, 0.5)", "conduction_bottom_at": "zone-boundary point k = (0, 0, 0.5)", "valence_spin_splitting_meV": 0, "valence_spin_splitting_coefficient_α_eV_Å": "under 0.05", "conduction_spin_splitting_meV": 0, "conduction_spin_splitting_coefficient_α_eV_Å": "under 0.05"}, "ground_state": {"method": "r²SCAN+rVV10", "program": "dft", "energy_above_hull_meV_per_atom": 108, "magnetic_order": "none"}, "notes_on_the_results": {"notes": ["Without the coupling, the valence edge at the zone-boundary point k = (0, 0, 0.5) has three levels within 191 meV. With it, the second pair of levels there lies 165 meV lower than the first, and the third 191 meV lower. The closest fit to one threefold level has a split-off energy of under 1 meV. That doesn't count as a value, since unrelated levels can fit so small an energy by chance.", "Without the coupling, the conduction edge isn't a threefold level that lies clear of the other bands, so it gets no split-off energy.", "Spins at the valence edge: the band's two branches lie within 1 meV of each other. Near the zone-boundary point k = (0, 0, 0.5) they have no splitting that is linear in k, or one with a coefficient under 0.05 eV Å.", "Spins at the conduction edge: the band's two branches lie within 1 meV of each other. Near the zone-boundary point k = (0, 0, 0.5) they have no splitting that is linear in k, or one with a coefficient under 0.05 eV Å."]}, "run_times": {"this_property": ["r²SCAN single point, 2 runs (56 atoms): 10 s (24 k-points) and 24 s (90 k-points) on 16 vCPUs (AMD EPYC).", "r²SCAN single point with band energies, 2 runs (56 atoms, 24 k-points): 12 s (bands at 17 k-points) and 25 s (bands at 56 k-points) on 16 vCPUs (AMD EPYC).", "r²SCAN+SOC single point with band energies (56 atoms, 24 k-points, with a search for the band edges over many further k-points): 99 s on 16 vCPUs (AMD EPYC).", "Together these used 45 vCPU-minutes."]}}